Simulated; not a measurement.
{"material": "A free film of non-polar orthorhombic (Pbcn) Hf0.5Zr0.5O2 with (111) faces, 5 layers of cations thick, at -1.5% biaxial strain, bare", "series": ["A free film of non-polar orthorhombic (Pbcn) Hf0.5Zr0.5O2 with (111) faces, 5 layers of cations thick, bare. What changes is the strain.", "A free film of Hf0.5Zr0.5O2 with faces that come from the fluorite cube's {111}, 5 layers of cations thick, at -1.5% biaxial strain, bare. What changes is the phase and its face.", "A free film of a compound in the phase non-polar orthorhombic (Pbcn) with (111) faces, 5 layers of cations thick, at -1.5% biaxial strain, bare. What changes is the compound."], "method": "Plane-wave PAW DFT in VASP 6.6.1, with static nuclei and a 600 eV cutoff, on a neutral periodic film of Hf10Zr10O40 with 14 Å of vacuum and a dipole correction. It was cut from the crystal's r²SCAN+rVV10 structure (indexed on a cell of 4.949, 5.694 and 5.209 Å at 90.0°, 90.0° and 90.0°), with a face of 7.077 × 7.431 Å at 116.9°. Hf and Zr fill alternate planes, which cross the film. Energies are on a 1×2 k-mesh that is shifted off Γ. Levels are on a 2×2 one with Γ, which can miss a band's edge, and so are HSE06's energies, as differences from r²SCAN+rVV10's. One-shot HSE06 is HSE06's energy and levels on r²SCAN+rVV10's orbitals, without self-consistency. There is no vibrational energy, substrate or electrode. The learned potential PET-MAD, with an electrostatic term of ours, relaxed 534 arrangements of a face on 1 cut between the layers of cations, with the inside held, and then 43 whole films. It also relaxed 12 starts made from the forms that like films take at another thickness or strain, in a smaller cell or in a like compound, or from its own with Hf and Zr exchanged. With steps from PET-MAD, r²SCAN+rVV10 relaxed 10 structures, and this is the lowest that keeps the phase. The others ended +0.00, +0.11, +0.28, +0.30, -1.81, -1.81, -1.94, -1.94 and -1.94 eV from it. One that only DFT keeps may have little or no barrier against leaving its phase. No larger cell was searched, and no other phase unless this film or a like one fell into it. Every atom was free, with no symmetry. The other functionals' values are single points on that structure and on its crystal's. By our own marks, a film keeps its phase if at most a twentieth of its middle layers' bonds break, as few are new, and as vectors they lie within 0.35 Å of the crystal's on average. A bond that moves by over 1.2 Å counts as broken.", "known_errors": ["r²SCAN+rVV10's bare surface energies, as means over Wulff shapes, against 17 measured on oxides, nearly all by calorimetry on powders: 28% off on average (our mark is 25%), and 7 are too large in size; the changes between them are 79% off (mark 50%), and 37 of 49 go the right way. This missed our marks. The measurements disagree too: monoclinic ZrO2 has 3.45 J/m² by its heat of solution (Radha et al., 2009), and 1.93 by that of adsorbing water (Drazin and Castro, 2015).", "r²SCAN+rVV10's shifts of the outer atoms, against 18 from diffraction on TiO2, Al2O3, MgO and ZnO: 64% off on average (our mark is 40%), and 12 are too large in size; 16 of 18 have the right sign. This missed our marks.", "The crystals' ionisation energies in HSE06, one-shot or self-consistent, against 9 from photoemission on oxides and GaN: 7% off on average (our mark is 10%), and 3 are too large in size; the changes between them are 71% off (mark 50%), and 24 of 27 go the right way. This missed our marks.", "A search with twice the effort, from another seed, found a lower form, by over 0.02 J/m², in 0 of 40 bare films that keep their phase. The largest gain was 0.00 J/m², or 0% of their mean surface energy.", "The records give the forms so found, but a film with no such start may have missed as much.", "In PBEsol, Quantum ESPRESSO's energies for each area differ from VASP's by 1.1% on average, in 82 of our bare films.", "On average over the 306 of our bare Hf0.5Zr0.5O2 films that had both, one-shot HSE06 differs from self-consistent HSE06 by 0.2% in the energy for each area, +0.05 eV (+0.6%) in the ionisation energy and +0.13 eV (+2.4%) in the gap."], "doubts": ["Some of these results are doubtful; see the notes after them."], "thickness_at_the_crystal's_density_nm": 1.54, "r²SCAN+rVV10_phase": "Of the 42 bonds that its middle has as cut, it has broken 0, and it has made 1 new. As vectors they lie 0.27 Å from the crystal's. The coordination there is 6.2. So it keeps its phase. It is only metastable, as another film that was found lies 1.94 eV a cell (97 meV per cation) lower in r²SCAN+rVV10, at the same lattice. Of the 42 bonds that that one's middle has as cut, it has broken 0, and it has made 6 new. As vectors they lie 0.58 Å from the crystal's. The coordination there is 6.7. So it has left its phase, as it was cut. Of the compound's crystals that we calculated, each turned and strained to fit, the nearest to its middle is monoclinic (P2₁/c), with the atoms a root-mean-square 0.06 Å off, and the next is polar orthorhombic (Pca2₁), at 0.41 Å.", "energies": {"about": "The film's energy over that of its crystal under the same strain, for the area of its two faces, so it's their mean.", "surface_energy_J_per_m2": {"r²SCAN+rVV10": 1.639, "r²SCAN": 1.464, "PBEsol": 1.298, "LDA": 1.455, "one-shot HSE06": 1.44, "spread_as_percent_of_the_main_value": 21}, "the_compound's_usual_phase": "monoclinic (P2₁/c)", "the_film's_energy_over_that_phase's_crystal_meV_per_cation": {"r²SCAN+rVV10": 626.1, "r²SCAN": 557.2, "PBEsol": 538.9, "LDA": 617.6, "one-shot HSE06": 524.1}, "its_own_crystal's_part_of_that_meV_per_cation": {"r²SCAN+rVV10": 146.1, "r²SCAN": 128.4, "PBEsol": 158.9, "LDA": 191.4, "one-shot HSE06": 102.3}}, "r²SCAN+rVV10_stress": {"about": "The film's stress beyond its crystal's, as the mean of its two faces. It's positive where a face would shrink, and x is along the cell's first axis.", "surface_stress_N_per_m": {"xx": 6.46, "yy": 5.98, "xy": -3.3}, "the_crystal's_own_GPa": {"xx": -4.9, "yy": -3.07, "xy": 1.21}}, "r²SCAN+rVV10_polarisation": {"the_crystal's_bound_charge_by_formal_charges": "0.02 e on each face of the cell (1 μC/cm²), positive on the top"}, "levels_eV": {"the_top's_vacuum_over_the_bottom's": {"r²SCAN+rVV10": 0.11, "r²SCAN": 0.11, "PBEsol": 0.09, "LDA": 0.09}, "about_the_edges": "Against the vacuum beside each face. The film's own edges are its last filled and first empty levels, wherever in the film they lie. The crystal's edges are those of the bulk, placed by the mean potential at the middle layers' cations, so they leave out surface states and confinement.", "the_film's_own_edges": {"r²SCAN+rVV10": {"top": {"ionisation_energy": 7.24, "electron_affinity": 3.11}, "bottom": {"ionisation_energy": 7.13, "electron_affinity": 3.0}, "gap": 4.13}, "one-shot HSE06": {"top": {"ionisation_energy": 7.98, "electron_affinity": 2.66}, "bottom": {"ionisation_energy": 7.86, "electron_affinity": 2.55}, "gap": 5.31}}, "the_crystal's_edges": {"r²SCAN+rVV10": {"top": {"ionisation_energy": 7.64, "electron_affinity": 2.44}, "bottom": {"ionisation_energy": 7.53, "electron_affinity": 2.33}, "gap": 5.2}, "one-shot HSE06": {"top": {"ionisation_energy": 8.4, "electron_affinity": 1.97}, "bottom": {"ionisation_energy": 8.28, "electron_affinity": 1.86}, "gap": 6.42}}}, "r²SCAN+rVV10_structure": {"about": "Coordinations are Hoppe's effective ones, with their weighted bond lengths. An anion's charge is Bader's, with its hydrogens'. A face's anions are those down to 1.2 Å under its outer layer of cations.", "space_group_within_0.05_A": "P1", "its_cut_leaves_two_like_faces": true, "the_crystal": {"coordination": 5.8, "bond_A": 2.081, "bader_charge_e": 2.68, "anions": ["8 O on 3 cations at 2.09 Å, -1.34 e"]}, "layers_of_cations_from_the_top": {"coordination": [5.4, 6.3, 6.2, 5.7, 5.1], "bond_A": [2.098, 2.116, 2.11, 2.102, 2.085], "bader_charge_e": [2.63, 2.67, 2.67, 2.67, 2.61]}, "spacings_between_them_A": [2.863, 2.907, 2.983, 3.129], "their_changes_from_the_crystal's_percent": [-6.8, -5.3, -2.8, 1.9], "each_face's_anions_and_any_foreign_ones_inside": {"top": ["2 O on 2 cations at 2.01 Å, -1.27 e", "5 O on 3 cations at 2.14 Å, -1.34 e", "1 O on 4 cations at 2.21 Å, -1.36 e"], "bottom": ["2 O on 2 cations at 2.00 Å, -1.26 e", "4 O on 3 cations at 2.12 Å, -1.32 e", "1 O on 4 cations at 2.26 Å, -1.40 e"]}, "cell_A": [[7.077, 0.0, 0.0], [-3.358, 6.63, 0.0], [0.0, 0.0, 28.2]], "fractional_positions": {"O": "0.1029 0.9828 0.7523; 0.9353 0.3166 0.7481; 0.4864 0.8963 0.7461; 0.4900 0.3893 0.7342; 0.8638 0.6681 0.6951; 0.2814 0.5699 0.6946; 0.7797 0.0099 0.6865; 0.3491 0.0519 0.6779; 0.7399 0.3123 0.6533; 0.1406 0.2375 0.6461; 0.5901 0.6714 0.6380; 0.1449 0.7215 0.6288; 0.9485 0.9097 0.5934; 0.5206 0.9999 0.5897; 0.4241 0.3449 0.5840; 0.9774 0.3696 0.5803; 0.3764 0.6393 0.5479; 0.7963 0.5800 0.5447; 0.2410 0.9919 0.5326; 0.8015 0.0430 0.5244; 0.6069 0.2409 0.5014; 0.1714 0.3146 0.4877; 0.0705 0.6612 0.4809; 0.6275 0.6937 0.4744; 0.0035 0.9449 0.4404; 0.4560 0.9363 0.4396; 0.8787 0.2924 0.4311; 0.4664 0.3511 0.4221; 0.2828 0.5776 0.4023; 0.8436 0.6033 0.3760; 0.2656 0.0014 0.3686; 0.7139 0.9685 0.3652; 0.1008 0.2786 0.3437; 0.5107 0.5556 0.3343; 0.6067 0.2159 0.3188; 0.9442 0.8611 0.2959; 0.3359 0.7983 0.2767; 0.9630 0.4158 0.2745; 0.1840 0.2045 0.2624; 0.5651 0.5363 0.2477", "Zr": "0.1502 0.2363 0.7207; 0.1769 0.7945 0.7124; 0.8183 0.5760 0.6193; 0.8094 0.0888 0.6154; 0.4761 0.9110 0.5133; 0.4694 0.4248 0.5119; 0.1384 0.2379 0.4142; 0.1257 0.7404 0.4121; 0.8721 0.1177 0.3016; 0.7671 0.5492 0.2964", "Hf": "0.6461 0.1975 0.7199; 0.6002 0.7071 0.7105; 0.2805 0.5251 0.6156; 0.2702 0.0525 0.6072; 0.9365 0.8556 0.5119; 0.9210 0.3709 0.5079; 0.6057 0.6911 0.3998; 0.5995 0.1750 0.3959; 0.2772 0.0185 0.2976; 0.3033 0.5076 0.2824"}}, "notes_on_the_results": {"doubts": ["Any faces with which it leaves its phase are passed over, so its faces needn't be those that it has at other thicknesses.", "No barrier towards the lower film was calculated, so this one may only rest on a shoulder on the way there."]}, "run_times": ["a crystal's r²SCAN+rVV10 relaxation in VASP, with steps from PET-MAD, 5 runs (12 to 24 atoms): 246 to 776 s each on 16 vCPUs (AMD EPYC, Intel Xeon).", "a crystal's r²SCAN+rVV10 relaxation in VASP, with steps from PET-MAD (12 atoms): 741 s on 8 vCPUs (Intel Xeon).", "a search of the faces with the learned potential PET-MAD, 2 runs (60 atoms): 616 to 652 s each on 16 vCPUs (AMD EPYC, Intel Xeon).", "a film's r²SCAN+rVV10 relaxation in VASP, with steps from PET-MAD, 14 runs (60 atoms): 478 to 2,231 s each on 16 vCPUs (AMD EPYC, Intel Xeon).", "relaxations with the learned potential PET-MAD, 3 runs (60 atoms): 85 to 136 s each on 8 vCPUs (AMD EPYC, Intel Xeon).", "a film's single points in VASP, in r²SCAN+rVV10, r²SCAN, PBEsol and the LDA, with Bader's charges by critic2 (60 atoms): 1,213 s on 16 vCPUs (Intel Xeon).", "a film's one-shot HSE06 single point in VASP, after one in r²SCAN+rVV10 (60 atoms): 1,420 s on 16 vCPUs (AMD EPYC).", "a crystal's single points in VASP, in r²SCAN+rVV10, r²SCAN, PBEsol and the LDA, with Bader's charges by critic2, 2 runs (12 atoms): 200 to 237 s each on 8 vCPUs (AMD EPYC, Intel Xeon).", "a crystal's one-shot HSE06 single point in VASP, after one in r²SCAN+rVV10, 4 runs (12 atoms): 189 to 350 s each on 8 vCPUs (AMD EPYC, Intel Xeon).", "a crystal's single points in VASP, in r²SCAN+rVV10, r²SCAN, PBEsol and the LDA, with Bader's charges by critic2, 2 runs (12 atoms): 199 to 322 s each on 16 vCPUs (AMD EPYC, Intel Xeon)."]}